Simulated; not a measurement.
{"formula": "La3Zn2Al", "space_group": "P-3m1", "property": "electric field gradients and quadrupole couplings", "method": {"name": "r²SCAN", "program": "dft", "known_error": "In our tests on 74 crystals, 83 quadrupole couplings of various elements lay typically 10% from the measured ones, and within 25% four times in five, though small ones can be far off."}, "notes": ["The gradients are for atoms at rest. Vzz is the tensor's principal value of largest size. A coupling is the size of eQVzz/h, for the isotope's tabulated quadrupole moment Q (Stone, IAEA, INDC(NDS)-0833, 2021). A site's number counts its element's sites in the structure's order."], "caution": "Some of these results are doubtful; see the notes after them.", "structure": {"cell": {"a": 5.338, "c": 13.108}, "sites": [["La", "2c", 0, 0, 0.2478], ["La", "2d", "1/3", "2/3", 0.0794], ["La", "2d", "1/3", "2/3", 0.5816], ["Zn", "1a", 0, 0, 0], ["Zn", "1b", 0, 0, 0.5], ["Zn", "2d", "1/3", "2/3", 0.8305], ["Al", "2d", "1/3", "2/3", 0.3307]], "relaxed_in": "r²SCAN", "starting_structure": "a calculated one from the Alexandria database"}, "values": {"sites": {"La1": {"Vzz_1e21_V_per_m2": 1.63, "asymmetry": 0.0, "isotope": "139La", "quadrupole_coupling_size_MHz": 8.14, "highest_NQR_line_MHz": 1.75}, "La2": {"Vzz_1e21_V_per_m2": -2.7, "asymmetry": 0.0, "isotope": "139La", "quadrupole_coupling_size_MHz": 13.4, "highest_NQR_line_MHz": 2.88}, "La3": {"Vzz_1e21_V_per_m2": null}, "Zn1": {"Vzz_1e21_V_per_m2": 0.41, "asymmetry": 0.0, "isotope": "67Zn", "quadrupole_coupling_size_MHz": 1.2, "highest_NQR_line_MHz": 0.361}, "Zn2": {"Vzz_1e21_V_per_m2": -0.37, "asymmetry": 0.0, "isotope": "67Zn", "quadrupole_coupling_size_MHz": 1.08, "highest_NQR_line_MHz": 0.325}, "Zn3": {"Vzz_1e21_V_per_m2": null}, "Al": {"Vzz_1e21_V_per_m2": -0.14, "asymmetry": 0.0, "Vzz_axis": "along c (towards a neighbouring La)", "isotope": "27Al", "quadrupole_coupling_size_MHz": 0.497, "highest_NQR_line_MHz": 0.149}}}, "ground_state": {"method": "r²SCAN", "program": "dft", "energy_above_hull_meV_per_atom": 32, "magnetic_order": "none"}, "notes_on_the_results": {"notes": ["In 10²¹ V/m², Vzz comes out as +0.14 (asymmetry 0.00) at La3 and −0.08 (asymmetry 0.00) at Zn3. That isn't given as a value, since it changes much with the k-points.", "By Löwdin's projections, Al's p orbital along the axis of Vzz holds 0.80 electrons, and the two across it 0.79 each on average. These counts move charge from anions to cations, so they compare only between sites with like neighbours, and to about 0.03 electron. In our tests an imbalance of under 0.2 electron followed the gradient poorly.", "At La1, La2, Zn1 and Zn2, a coarser mesh of k-points may change the gradient by up to a quarter, or by 0.04 × 10²¹ V/m² where it is small."]}, "run_times": {"this_property": ["r²SCAN single point with electric field gradients (12 atoms, 576 k-points): 14 s on 16 vCPUs (AMD EPYC).", "r²SCAN single point with electric field gradients (12 atoms, 243 k-points): 17 s on 4 vCPUs (AMD EPYC).", "r²SCAN single point (12 atoms, 243 k-points): 25 s on 4 vCPUs (AMD EPYC).", "Together these used 6.5 vCPU-minutes."]}}